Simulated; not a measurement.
{"formula": "VMnAs", "space_group": "Pnma", "property": "magnetic ground state among collinear orders", "method": {"name": "r²SCAN", "program": "dft", "known_error": "On metals of V to Ni other than oxides and halides in our tests, it told rightly whether a magnet has a net moment or is an antiferromagnet in 82 of 96, made strong magnets' net moments 14% too large on average, and gave moments to 13 of 22 that have no magnetic order. Its competing phases and elements may have used any of our builds. Put on one zero, their energies agreed within 0.13 meV per atom in nine of ten, but about one magnetic run in fifty ended in another state."}, "notes": ["The moments are spins alone, and a site's is that within a sphere whose radius is about 0.4 of its atom's shortest bond.", "Moments that are too large can reverse the polarisation's sign, as they do in iron.", "In our tests r²SCAN made most magnetic metals' net moments too large, a few by over half. A weak moment can be several times too large, and even a large one may not be real.", "r²SCAN's large moments on V or Mn made several metals' volumes over 5% too large in our tests."], "caution": "Some of these results are doubtful; see the notes after them.", "values": {"magnetic_order": "ferrimagnetic", "kind_of_order_is_decided_in_this_method": true, "net_moment_μB_per_formula_unit": 1.0, "magnetisation_T": 0.26, "site_moments_μB": {"V": -2.06, "Mn": 3.21, "As": 0.03}, "spin_polarisation_at_fermi_level_percent": -96, "list_of_orders": [{"order": "the ground state's order (spins opposed in none of the Mn–Mn pairs at 2.68 Å, all of the Mn–V pairs at 2.76 Å and all at 2.94 Å)", "energy_meV_per_magnetic_atom": 0}, {"order": "the ground state's order (spins opposed in none of the Mn–Mn pairs at 2.68 Å, all of the Mn–V pairs at 2.76 Å and all at 2.94 Å) with other moments on V", "energy_meV_per_magnetic_atom": 39}, {"order": "spins opposed in none of the Mn–Mn pairs at 2.68 Å, all of the Mn–V pairs at 2.76 Å and half at 2.94 Å", "energy_meV_per_magnetic_atom": 75}, {"order": "spins opposed in all of the Mn–Mn pairs at 2.68 Å, all of the Mn–V pairs at 2.76 Å and half at 2.94 Å", "energy_meV_per_magnetic_atom": 126}]}, "structure": {"cell": {"a": 6.184, "b": 3.846, "c": 7.391}, "sites": [["V", "4c", 0.0413, 0.25, 0.1858], ["Mn", "4c", 0.1377, 0.25, 0.551], ["As", "4c", 0.237, 0.25, 0.8696]], "relaxed_in": "r²SCAN", "starting_structure": "a calculated one from the Open Quantum Materials Database"}, "ground_state": {"method": "r²SCAN", "program": "dft", "energy_above_hull_meV_per_atom": 66}, "notes_on_the_results": {"notes": ["By their coarse meshes of k-points, the list's energies can be several meV off.", "The polarisation is averaged over about 0.1 eV, and is negative since it favours the minority spin.", "The crystal lies 66 meV per atom above another structure of this formula, a measured one (COD 1008988) in space group P4/nmm.", "Spins are parallel out to 2.68 Å, and opposed in all of the Mn–V pairs at 2.76 Å and in all at 2.94 Å.", "This is the lowest state found from 52 collinear starts. The list's distances and energies, per V or Mn atom, are from rougher runs with fewer k-points, on the structure relaxed from parallel spins. Some spins of a parallel start turned over by themselves, so there is no relaxed parallel state to compare with. The list leaves out further states, from +39 up."]}}